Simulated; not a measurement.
{"material": "amorphous TeO₂", "defect": "interstitial K", "method": "These results are calculated by density functional theory, in the hybrid HSE06 unless a key names another functional. The film is modelled by 6 periodic cells, with no surface, which were chosen from 8 for a low energy and a wide gap. First the learned potential PET-MAD-S 1.6 quenched them from the melt at about 50 K/ps, with springs to keep hot anions from pairing. r²SCAN then aged each by keeping whichever of over 100 local disturbances lowered it, and r²SCAN+rVV10 relaxed it to zero stress. Plain r²SCAN then relaxed its atoms once more. Each site is a random hollow of a cell. The film only relaxes about the defect, and isn't melted or annealed with it, so an impurity that was there during growth may be bonded otherwise. The search can move the defect by a bond or more, and to another place at each charge. Our plane-wave PAW DFT code relaxed each charge at fixed volume and spin, first in r²SCAN (500 eV) from distorted starts and from the neighbouring charges' structures, and then in HSE06 (450 eV) from the best of those, at Γ. Spin–orbit coupling and zero-point motion are left out. Charged cells have Kumagai and Oba's correction, and vertical levels that of Gake et al., both in our own code, with the film's dielectric constants from perturbation theory in r²SCAN, at Γ in one to three of its cells.", "known_error": "In our tests, mostly on vacancies, H and main-group guests in oxides and nitrides, a site's thermodynamic level in HSE06 moved by 0.05 eV in VASP at the same structures (root mean square), by 0.2 in a cell four times as large, and by 0.2 with 60% more starts, which moved a mean of six sites by 0.1. Most hardly moved, and a few by 1 eV or more. Those starts moved HSE06's vertical levels by 0.4 eV, and formation energies in both HSE06 and r²SCAN by 0.2, apart from two sites in Si₃N₄. Where we compared them, HSE06's gaps of such cells lay from about 1.5 eV under measured ones (SiO₂ and AlN) to about 1 over (Nb₂O₅), so whether a level near an edge is in a real film's gap isn't settled.", "check_against_measurements": "In HSE06, eleven vertical levels in amorphous oxides were 0.9 eV from measured absorption, photoemission and detrapping energies (root mean square), which misses our bar of 0.6, though an absorption also has the attraction that these leave out. The error in a change was 1.2 eV, against 2.1 for predicting none. HSE06's thermodynamic levels in two silicate glasses failed against redox potentials in melts: under 80% of pairs were in order, and changes were worse than predicting none. A melt compensates each charge and these cells don't, and the errors follow the defect's charge, by about 1 eV for each unit.", "definitions": "A level is the Fermi level at which two relaxed charges are equal in energy, whatever barrier lies between them. A vertical level keeps the atoms of its first charge, and has no attraction between electron and hole. Each method's edges are its own highest filled and lowest empty levels of the same cell with nothing added. They can be tail states, and they and the film's own traps can lie on the miscoordinated atoms that a fast quench leaves. U is the level at which a charge gains an electron less that at which it loses one. It is given only at sites where every carrier is on or beside the defect, and the spin on the K changes in both steps with no bond between anions made or broken, so its mean needn't be the difference of the mean levels. A carrier counts as spread if under about half of it lies in a sphere of 15 atoms' volume. So small a cell can't hold a shallow, hydrogen-like state. A state with no unpaired electron is spin-restricted. Each method has its own state of each charge, which is the lowest that it found, except that one with a spread carrier has to be 0.7 eV lower to count, and one with a carrier trapped elsewhere 0.5 eV. Charges that weren't tried can be lower, as the film itself can trap further carriers. A bond is any contact within 0.45 Å of the covalent radii's sum that no third atom bridges at over 80°. Formation energies have the Fermi level at the method's own valence edge, and exchange atoms with bcc K. They leave out what the glass itself gained, where undoing the defect shows a gain. If the K held all the change, its formal valence would be the charge.", "charges_tried": ["+1", "0"], "sites": 6, "levels": [{"charges": "+1/0", "above_valence_edge_in_hse06_ev": {"mean": 2.96, "standard_deviation": 0.1, "sites": 6}, "below_conduction_edge_in_hse06_ev": {"mean": 0.96, "standard_deviation": 0.11, "sites": 6}, "above_valence_edge_by_site_in_hse06_ev": [2.98, 3.05, 2.83, 3.09, 2.86, 2.97], "above_valence_edge_where_all_carriers_are_on_or_beside_the_defect_in_hse06_ev": {"mean": 2.96, "standard_deviation": 0.13, "sites": 3}, "above_valence_edge_in_r2scan_ev": {"mean": 2.42, "standard_deviation": 0.09, "sites": 6}, "notes_on_hse06": ["At 3 of the 6 sites the spin changes on the atoms beside the K, and hardly on the K itself.", "At 3 of the 6 sites a carrier lies mainly on the film's atoms beyond the defect's first neighbours at charge 0, in a trap that the film has anyway or that the defect made."]}], "vertical_levels": [{"from_charge": "0", "to_charge": "+1", "above_valence_edge_in_hse06_ev": {"mean": 0.56, "standard_deviation": 0.38, "sites": 3}, "below_conduction_edge_in_hse06_ev": {"mean": 3.39, "standard_deviation": 0.35, "sites": 3}, "above_valence_edge_by_site_in_hse06_ev": [0.89, null, 0.15, 0.63, null, null], "notes_on_hse06": ["At 3 of the 6 sites there is no value, as a carrier lay away from the defect, the orbital nearest the gap wasn't the defect's, the changed state wasn't found on it, or a calculation failed. The mean leaves such sites out."]}], "states_in_hse06": [{"charge": "+1", "sites_where_it_is_the_lowest_of_the_charges_tried_somewhere_in_the_gap": 6, "sites_by_unpaired_electrons": {"0": 6}, "bonds_of_the_added_K": {"O": {"mean_number": 6.0, "mean_length_angstrom": 2.74}, "Te": {"mean_number": 0.8, "mean_length_angstrom": 3.31}}, "formation_energy_in_r2scan_ev": {"mean": -3.4, "standard_deviation": 0.59, "sites": 6}}, {"charge": "0", "sites_by_where_its_carriers_lie": {"on or beside the defect": 3, "some trapped elsewhere in the film": 3}, "sites_where_it_is_the_lowest_of_the_charges_tried_somewhere_in_the_gap": 6, "sites_by_unpaired_electrons": {"1": 6}, "sites_by_element_with_most_spin": {"Te": 6}, "the_guests_spin_and_bonds_are_of": "the 3 of these sites with no carrier elsewhere", "spin_on_the_added_K_where_the_state_has_unpaired_electrons": {"mean": 0.02, "standard_deviation": 0.01, "sites": 3}, "bonds_of_the_added_K": {"O": {"mean_number": 7.3, "mean_length_angstrom": 2.82}, "Te": {"mean_number": 1.3, "mean_length_angstrom": 3.37}}, "formation_energy_in_r2scan_ev": {"mean": -0.98, "standard_deviation": 0.57, "sites": 6}}], "film": {"cells": 6, "atoms_in_a_cell": {"O": 68, "Te": 34}, "atoms_of_all_its_cells_by_number_of_bonds_in_r2scan": {"O": {"1": 22, "2": 363, "3": 23}, "Te": {"3": 36, "4": 129, "5": 39}}, "density_in_r2scan_rvv10_g_per_cm3": 5.56, "static_dielectric_constant_in_r2scan": 26.13, "electronic_dielectric_constant_in_r2scan": 4.64, "gap_in_hse06_ev": 3.92, "gap_in_r2scan_ev": 3.1, "cells_found_to_trap_one_hole_stably_with_nothing_added_in_hse06": "6 of 6", "level_of_that_hole_above_valence_edge_in_hse06_ev": {"mean": 0.71, "standard_deviation": 0.07, "sites": 6}, "cells_found_to_trap_one_electron_stably_with_nothing_added_in_hse06": "6 of 6", "level_of_that_electron_above_valence_edge_in_hse06_ev": {"mean": 3.03, "standard_deviation": 0.13, "sites": 6}}, "run_times": ["a batch of r²SCAN relaxations in our DFT code, 64 runs (102 to 103 atoms): 14 to 770 s each on 16 vCPUs (AMD EPYC).", "a batch of HSE06 relaxations in our DFT code, 26 runs (102 to 103 atoms): 57 to 728 s each on 16 vCPUs (AMD EPYC).", "a batch of HSE06 single points in our DFT code, 3 runs (103 atoms): 42 to 59 s each on 16 vCPUs (AMD EPYC)."]}